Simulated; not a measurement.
{"formula": "CuSeO3", "space_group": "C2/m", "property": "relaxed structure and formation energy", "method": {"name": "r²SCAN+rVV10", "program": "dft", "known_error": "On layered crystals in our tests, it missed measured formation enthalpies by 0.08 eV per atom and volumes by 1.9% on average. Its competing phases and elements may have used any of our builds. Put on one zero, their energies agreed within 0.13 meV per atom in nine of ten, but about one magnetic run in fifty ended in another state."}, "notes": ["The hull is built from a list of measured and predicted phases of these elements, in the same method. Most of those were relaxed by a learned potential and then loosely by DFT, which in a few left the potential's cell as it was.", "In our tests the cohesive energies of 22 transition metals missed by 0.4 eV per atom on average, and a compound carries its elements' errors in proportion.", "A label such as O1 counts that element's sites, in the structure's order.", "The formation energy is relative to fcc Cu, trigonal Se and O₂ molecules.", "r²SCAN binds monovalent Cu in oxides too weakly against divalent Cu and the metal, by about 0.1 eV for each Cu atom in our test against measurement. So it makes Cu₂O unstable against CuO and Cu, though the real one is stable.", "Without a U, the gap in r²SCAN+rVV10 of a compound with moments on an open d shell can be several times too narrow.", "r²SCAN+rVV10 can choose the wrong magnetic order, or give one to a crystal that really has none."], "values": {"formation_energy_eV_per_atom": -0.812, "energy_above_hull_meV_per_atom": 20, "cohesive_energy_eV_per_atom": 3.89, "band_gap_eV": 1.28, "gap_is_direct": false, "least_direct_gap_eV": 1.29, "density_g_per_cm3": 4.6, "volume_Å3_per_atom": 13.75, "magnetic_order": "antiferromagnetic", "kind_of_order_is_decided_in_this_method": true, "net_moment_μB_per_formula_unit": 0.0, "dimensions_of_bonding": 2, "is_polar": false, "nearest_neighbours_Å": {"Se–O": 1.69, "Cu–O": 1.91}, "neighbours": {"Cu": "4 O (2 at 1.91 and 2 at 1.94 Å) [CuO₄ square, angles 86 to 94°]", "Se": "3 O (2 at 1.69 and 1 at 1.77 Å) [SeO₃ trigonal pyramid]", "O1": "1 Se at 1.77 Å and 2 Cu at 1.94 Å", "O2": "1 Se at 1.69 Å and 1 Cu at 1.91 Å (Se–O–Cu 129°)"}, "shortest_distances_of_other_pairs_Å": {"Cu–Cu": 3.22}, "lowest_mixture_of_other_formulas": [{"formula": "CuSe2O5", "space_group": "C2/c", "share_of_atoms": 0.533, "formation_energy_eV_per_atom": -0.814, "structure_is_from": "the Materials Project"}, {"formula": "Cu2O(SeO3)", "space_group": "P2_1/c", "share_of_atoms": 0.467, "formation_energy_eV_per_atom": -0.824, "structure_is_from": "the Materials Project"}], "energy_above_that_mixture_meV_per_atom": 6}, "measured": ["Measured on CuSeO3 (phase not stated): band gap 3.9 eV.", "Measured on CuSeO3 (phase not stated): formation enthalpy -386.9 kJ/mol (single crystal, 298.15 K, solution calorimetry).", "Measured on CuSeO3 (orthorhombic, Pbca): formation enthalpy -431.5 kJ/mol (298 K).", "Measured on CuSeO3 (Pnma): saturation moment per atom 0.14 μB (powder, magnetometry).", "Measured on CuSeO3 (Pnma): saturation moment per atom 0.16 μB (powder, SQUID magnetometry in 1 T).", "Measured on CuSeO3 (P-1): volume 13.20 Å³/atom (diffraction)."], "structure": {"cell": {"a": 6.433, "b": 7.054, "c": 6.929, "beta": 119.01}, "sites": [["Cu", "4e", 0.25, 0.25, 0], ["Se", "4i", 0.1574, 0, 0.3451], ["O", "4i", 0.136, 0, 0.8792], ["O", "8j", 0.2626, 0.1928, 0.2753]], "relaxed_in": "r²SCAN+rVV10", "before_relaxation": {"source": "a calculated one from the Alexandria database", "space_group": "C2/m", "cell": {"a": 7.085, "b": 7.016, "c": 7.168, "beta": 118.82}, "sites": [["Cu", "4e", 0.25, 0.25, 0], ["Se", "4i", 0.1509, 0, 0.3321], ["O", "4i", 0.1246, 0, 0.8773], ["O", "8j", 0.2465, 0.1984, 0.2644]]}}, "notes_on_the_results": {"notes": ["DFT reaches this structure both by itself and after a learned potential has taken the relaxation's first steps. No distortion of lower symmetry was looked for, except any that an order of spins or orbitals brings, so the crystal may be unstable against one.", "Through its 4 O, Cu shares corners with 2 Cu (Cu–O–Cu 131°) and 4 Se. Through its 3 O, Se shares corners with 4 Cu.", "The strongest bonds, judged by their lengths, form layers, and the shortest contact between those is O–O at 3.13 Å.", "The crystal lies 20 meV per atom above another structure of this formula, one from the Materials Project in space group Pbca. That structure has a formation energy of −0.832 eV per atom and 12.5 Å³ per atom, and is listed with 40 atoms in its primitive cell. On its own mesh of k-points, that structure's gap is 1.3 eV in r²SCAN+rVV10 (a full calculation may find another magnetic order, and a gap that differs by about 1 eV). The Materials Project or the COD lists a sample in that space group.", "The band gap is indirect, from the zone-boundary point k = (0.5, 0.5, 0) to a point near k = (0.45, 0.26, 0.02). The least direct gap lies at the zone-boundary point k = (0.5, 0.5, 0). Here k is in the reciprocal axes of the conventional cell."]}, "run_times": {"relaxation_and_ground_state": ["The learned potential PET-MAD, first guess at the structure, which DFT may not use (10 atoms): 14 s on 4 vCPUs (AMD EPYC).", "r²SCAN+rVV10 single point, 6 runs (10 atoms): from 8 s to 14 s (both of those: 64 k-points, spin-polarised) on 4 vCPUs (AMD EPYC), summing to 62 s.", "r²SCAN+rVV10 single point, 15 runs (spin-polarised): from 6 s (10 atoms, 128 k-points, light settings) to 13 s (10 atoms, 288 k-points) on 16 vCPUs (AMD EPYC), summing to 2.0 min.", "r²SCAN+rVV10 relaxation, 8 runs (spin-polarised): from 8 s (10 atoms, 64 k-points, 2 steps) to 20 s (20 atoms, 36 k-points, 12 steps) on 16 vCPUs (AMD EPYC), summing to 2.0 min.", "r²SCAN+rVV10 single point with band energies, 3 runs (10 atoms, 288 k-points, spin-polarised): from 15 s (bands at 30 k-points) to 20 s (bands at 78 k-points) on 16 vCPUs (AMD EPYC), summing to 55 s.", "Together these used 84 vCPU-minutes."]}}